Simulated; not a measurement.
{"series": "dissociative adsorption, as the top layers change (reaction: SiH₂Cl₂(g) → SiHCl₂* + H*; crystal: Ge; face: (001)-2×1; cover of the other sites: none; site: the two atoms of one dimer)", "what_changes": "the top layers", "about": "These values are gathered from the members' own records, and the series may have further members that aren't given here. A pair of members is compared in the methods that have both. The methods disagree on it if two put it in opposite orders, each by more than any stated margin, and it's otherwise too close to tell if one is within that margin. Signs are counted likewise. A percentage is null where the mean size is within the margin. Agreement between methods doesn't show that they're right.", "quantities": [{"quantity": "the barrier from the lowest earlier minimum on the surface to the saddle, in eV", "methods_and_checks": ["Plane-wave PAW DFT on slabs in the DFT code, with no zero-point terms. A learned potential proposed the structures, r²SCAN+rVV10 converged them, and any other method is a single point on those. This sort of step missed our check against measurements. Against 3 measured activation energies of hydrides' and HCl's sticking on Si(001) and Ge(001), with zero-point terms added and the lowest of our mechanisms for each, r²SCAN+rVV10 was off by 0.33 eV on average (98% of their mean size), and too low in each. On the same structures the error was 0.26 eV (77%) in HSE06-D3(BJ), 0.21 eV (62%) in rev-vdW-DF2, 0.19 eV (57%) in RPBE. An apparent activation energy of sticking is only a rough measure of the saddle's energy from the gas. RPBE has no dispersion term, so can put a state that dispersion binds, as it does a large adsorbed molecule, far too high. The methods' agreement is therefore also counted without it."], "members": [{"member": "the crystal's own, at the two atoms of one dimer (bare Ge and bare Ge)", "r²SCAN+rVV10": 0.49, "HSE06-D3(BJ)": 0.58, "rev-vdW-DF2": 0.61, "RPBE": 0.58}, {"member": "with its top layer of Si, at the two atoms of one dimer (bare Si and bare Si)", "r²SCAN+rVV10": 0.18, "HSE06-D3(BJ)": 0.24, "rev-vdW-DF2": 0.22, "RPBE": 0.22}], "agreement": {"margin": 0.03, "all methods but RPBE": {"on_each_member's_sign": {"agree": 2, "disagree": 0}, "on_each_pair's_order": {"agree": 1, "disagree": 0}}, "all methods": {"on_each_member's_sign": {"agree": 2, "disagree": 0}, "on_each_pair's_order": {"agree": 1, "disagree": 0}}, "HSE06-D3(BJ) against r²SCAN+rVV10": {"on_each_member's_sign": {"agree": 2, "disagree": 0}, "on_each_pair's_order": {"agree": 1, "disagree": 0}, "mean_difference": 0.075, "mean_absolute_difference_as_percent_of_the_mean_size": 22.4, "mean_absolute_difference_in_changes_between_members_as_percent_of_their_mean_size": 9.7}, "rev-vdW-DF2 against r²SCAN+rVV10": {"on_each_member's_sign": {"agree": 2, "disagree": 0}, "on_each_pair's_order": {"agree": 1, "disagree": 0}, "mean_difference": 0.08, "mean_absolute_difference_as_percent_of_the_mean_size": 23.9, "mean_absolute_difference_in_changes_between_members_as_percent_of_their_mean_size": 25.8}, "RPBE against r²SCAN+rVV10": {"on_each_member's_sign": {"agree": 2, "disagree": 0}, "on_each_pair's_order": {"agree": 1, "disagree": 0}, "mean_difference": 0.065, "mean_absolute_difference_as_percent_of_the_mean_size": 19.4, "mean_absolute_difference_in_changes_between_members_as_percent_of_their_mean_size": 16.1}}}, {"quantity": "the largest rise on the whole way from the reactants to the products, any desorption included, in eV", "methods_and_checks": ["Plane-wave PAW DFT on slabs in the DFT code, with no zero-point terms. A learned potential proposed the structures, r²SCAN+rVV10 converged them, and any other method is a single point on those. This sort of step missed our check against measurements. Against 3 measured activation energies of hydrides' and HCl's sticking on Si(001) and Ge(001), with zero-point terms added and the lowest of our mechanisms for each, r²SCAN+rVV10 was off by 0.33 eV on average (98% of their mean size), and too low in each. On the same structures the error was 0.26 eV (77%) in HSE06-D3(BJ), 0.21 eV (62%) in rev-vdW-DF2, 0.19 eV (57%) in RPBE. An apparent activation energy of sticking is only a rough measure of the saddle's energy from the gas. RPBE has no dispersion term, so can put a state that dispersion binds, as it does a large adsorbed molecule, far too high. The methods' agreement is therefore also counted without it."], "members": [{"member": "the crystal's own, at the two atoms of one dimer (bare Ge and bare Ge)", "r²SCAN+rVV10": 0.49, "HSE06-D3(BJ)": 0.58, "rev-vdW-DF2": 0.61, "RPBE": 0.73}, {"member": "with its top layer of Si, at the two atoms of one dimer (bare Si and bare Si)", "r²SCAN+rVV10": 0.18, "HSE06-D3(BJ)": 0.24, "rev-vdW-DF2": 0.22, "RPBE": 0.39}], "agreement": {"margin": 0.03, "all methods but RPBE": {"on_each_member's_sign": {"agree": 2, "disagree": 0}, "on_each_pair's_order": {"agree": 1, "disagree": 0}}, "all methods": {"on_each_member's_sign": {"agree": 2, "disagree": 0}, "on_each_pair's_order": {"agree": 1, "disagree": 0}}, "HSE06-D3(BJ) against r²SCAN+rVV10": {"on_each_member's_sign": {"agree": 2, "disagree": 0}, "on_each_pair's_order": {"agree": 1, "disagree": 0}, "mean_difference": 0.075, "mean_absolute_difference_as_percent_of_the_mean_size": 22.4, "mean_absolute_difference_in_changes_between_members_as_percent_of_their_mean_size": 9.7}, "rev-vdW-DF2 against r²SCAN+rVV10": {"on_each_member's_sign": {"agree": 2, "disagree": 0}, "on_each_pair's_order": {"agree": 1, "disagree": 0}, "mean_difference": 0.08, "mean_absolute_difference_as_percent_of_the_mean_size": 23.9, "mean_absolute_difference_in_changes_between_members_as_percent_of_their_mean_size": 25.8}, "RPBE against r²SCAN+rVV10": {"on_each_member's_sign": {"agree": 2, "disagree": 0}, "on_each_pair's_order": {"agree": 1, "disagree": 0}, "mean_difference": 0.225, "mean_absolute_difference_as_percent_of_the_mean_size": 67.2, "mean_absolute_difference_in_changes_between_members_as_percent_of_their_mean_size": 9.7}}}, {"quantity": "the saddle's energy from the gas, in eV", "methods_and_checks": ["Plane-wave PAW DFT on slabs in the DFT code, with no zero-point terms. A learned potential proposed the structures, r²SCAN+rVV10 converged them, and any other method is a single point on those. This sort of step missed our check against measurements. Against 3 measured activation energies of hydrides' and HCl's sticking on Si(001) and Ge(001), with zero-point terms added and the lowest of our mechanisms for each, r²SCAN+rVV10 was off by 0.33 eV on average (98% of their mean size), and too low in each. On the same structures the error was 0.26 eV (77%) in HSE06-D3(BJ), 0.21 eV (62%) in rev-vdW-DF2, 0.19 eV (57%) in RPBE. An apparent activation energy of sticking is only a rough measure of the saddle's energy from the gas. RPBE has no dispersion term, so can put a state that dispersion binds, as it does a large adsorbed molecule, far too high. The methods' agreement is therefore also counted without it."], "members": [{"member": "the crystal's own, at the two atoms of one dimer (bare Ge and bare Ge)", "r²SCAN+rVV10": 0.05, "HSE06-D3(BJ)": -0.01, "rev-vdW-DF2": 0.21, "RPBE": 0.73}, {"member": "with its top layer of Si, at the two atoms of one dimer (bare Si and bare Si)", "r²SCAN+rVV10": -0.25, "HSE06-D3(BJ)": -0.38, "rev-vdW-DF2": -0.13, "RPBE": 0.36}], "agreement": {"margin": 0.03, "all methods but RPBE": {"on_each_member's_sign": {"agree": 1, "disagree": 0, "too_close_to_tell": 1}, "on_each_pair's_order": {"agree": 1, "disagree": 0}}, "all methods": {"on_each_member's_sign": {"agree": 0, "disagree": 1, "too_close_to_tell": 1}, "on_each_pair's_order": {"agree": 1, "disagree": 0}}, "HSE06-D3(BJ) against r²SCAN+rVV10": {"on_each_member's_sign": {"agree": 1, "disagree": 0, "too_close_to_tell": 1}, "on_each_pair's_order": {"agree": 1, "disagree": 0}, "mean_difference": -0.095, "mean_absolute_difference_as_percent_of_the_mean_size": 63.3, "mean_absolute_difference_in_changes_between_members_as_percent_of_their_mean_size": 23.3}, "rev-vdW-DF2 against r²SCAN+rVV10": {"on_each_member's_sign": {"agree": 2, "disagree": 0}, "on_each_pair's_order": {"agree": 1, "disagree": 0}, "mean_difference": 0.14, "mean_absolute_difference_as_percent_of_the_mean_size": 93.3, "mean_absolute_difference_in_changes_between_members_as_percent_of_their_mean_size": 13.3}, "RPBE against r²SCAN+rVV10": {"on_each_member's_sign": {"agree": 1, "disagree": 1}, "on_each_pair's_order": {"agree": 1, "disagree": 0}, "mean_difference": 0.645, "mean_absolute_difference_as_percent_of_the_mean_size": 430.0, "mean_absolute_difference_in_changes_between_members_as_percent_of_their_mean_size": 23.3}}}, {"quantity": "the adsorption energy, in eV", "methods_and_checks": ["Plane-wave PAW DFT on slabs in the DFT code, with no zero-point terms. A learned potential proposed the structures, r²SCAN+rVV10 converged them, and any other method is a single point on those. This sort of step missed our check against measurements. Against 3 measured activation energies of hydrides' and HCl's sticking on Si(001) and Ge(001), with zero-point terms added and the lowest of our mechanisms for each, r²SCAN+rVV10 was off by 0.33 eV on average (98% of their mean size), and too low in each. On the same structures the error was 0.26 eV (77%) in HSE06-D3(BJ), 0.21 eV (62%) in rev-vdW-DF2, 0.19 eV (57%) in RPBE. An apparent activation energy of sticking is only a rough measure of the saddle's energy from the gas. RPBE has no dispersion term, so can put a state that dispersion binds, as it does a large adsorbed molecule, far too high. The methods' agreement is therefore also counted without it."], "members": [{"member": "the crystal's own, at the two atoms of one dimer (bare Ge and bare Ge)", "r²SCAN+rVV10": -0.44, "HSE06-D3(BJ)": -0.59, "rev-vdW-DF2": -0.4, "RPBE": 0.15}, {"member": "with its top layer of Si, at the two atoms of one dimer (bare Si and bare Si)", "r²SCAN+rVV10": -0.43, "HSE06-D3(BJ)": -0.63, "rev-vdW-DF2": -0.35, "RPBE": 0.39}], "agreement": {"margin": 0.03, "all methods but RPBE": {"on_each_member's_sign": {"agree": 2, "disagree": 0}, "on_each_pair's_order": {"agree": 0, "disagree": 1}}, "all methods": {"on_each_member's_sign": {"agree": 0, "disagree": 2}, "on_each_pair's_order": {"agree": 0, "disagree": 1}}, "HSE06-D3(BJ) against r²SCAN+rVV10": {"on_each_member's_sign": {"agree": 2, "disagree": 0}, "on_each_pair's_order": {"agree": 0, "disagree": 0, "too_close_to_tell": 1}, "mean_difference": -0.175, "mean_absolute_difference_as_percent_of_the_mean_size": 40.2, "mean_absolute_difference_in_changes_between_members_as_percent_of_their_mean_size": null}, "rev-vdW-DF2 against r²SCAN+rVV10": {"on_each_member's_sign": {"agree": 2, "disagree": 0}, "on_each_pair's_order": {"agree": 0, "disagree": 0, "too_close_to_tell": 1}, "mean_difference": 0.06, "mean_absolute_difference_as_percent_of_the_mean_size": 13.8, "mean_absolute_difference_in_changes_between_members_as_percent_of_their_mean_size": null}, "RPBE against r²SCAN+rVV10": {"on_each_member's_sign": {"agree": 0, "disagree": 2}, "on_each_pair's_order": {"agree": 0, "disagree": 0, "too_close_to_tell": 1}, "mean_difference": 0.705, "mean_absolute_difference_as_percent_of_the_mean_size": 162.1, "mean_absolute_difference_in_changes_between_members_as_percent_of_their_mean_size": null}}}, {"quantity": "the reaction energy, in eV", "methods_and_checks": ["Plane-wave PAW DFT on slabs in the DFT code, with no zero-point terms. A learned potential proposed the structures, r²SCAN+rVV10 converged them, and any other method is a single point on those. This sort of step missed our check against measurements. Against 3 measured activation energies of hydrides' and HCl's sticking on Si(001) and Ge(001), with zero-point terms added and the lowest of our mechanisms for each, r²SCAN+rVV10 was off by 0.33 eV on average (98% of their mean size), and too low in each. On the same structures the error was 0.26 eV (77%) in HSE06-D3(BJ), 0.21 eV (62%) in rev-vdW-DF2, 0.19 eV (57%) in RPBE. An apparent activation energy of sticking is only a rough measure of the saddle's energy from the gas. RPBE has no dispersion term, so can put a state that dispersion binds, as it does a large adsorbed molecule, far too high. The methods' agreement is therefore also counted without it."], "members": [{"member": "the crystal's own, at the two atoms of one dimer (bare Ge and bare Ge)", "note": "In RPBE another of its products lies lower.", "r²SCAN+rVV10": -1.76, "HSE06-D3(BJ)": -1.89, "rev-vdW-DF2": -1.39, "RPBE": -0.77}, {"member": "with its top layer of Si, at the two atoms of one dimer (bare Si and bare Si)", "note": "In RPBE another of its products lies lower.", "r²SCAN+rVV10": -2.47, "HSE06-D3(BJ)": -2.59, "rev-vdW-DF2": -2.17, "RPBE": -1.56}], "agreement": {"margin": 0.03, "all methods but RPBE": {"on_each_member's_sign": {"agree": 2, "disagree": 0}, "on_each_pair's_order": {"agree": 1, "disagree": 0}}, "all methods": {"on_each_member's_sign": {"agree": 2, "disagree": 0}, "on_each_pair's_order": {"agree": 1, "disagree": 0}}, "HSE06-D3(BJ) against r²SCAN+rVV10": {"on_each_member's_sign": {"agree": 2, "disagree": 0}, "on_each_pair's_order": {"agree": 1, "disagree": 0}, "mean_difference": -0.125, "mean_absolute_difference_as_percent_of_the_mean_size": 5.9, "mean_absolute_difference_in_changes_between_members_as_percent_of_their_mean_size": 1.4}, "rev-vdW-DF2 against r²SCAN+rVV10": {"on_each_member's_sign": {"agree": 2, "disagree": 0}, "on_each_pair's_order": {"agree": 1, "disagree": 0}, "mean_difference": 0.335, "mean_absolute_difference_as_percent_of_the_mean_size": 15.8, "mean_absolute_difference_in_changes_between_members_as_percent_of_their_mean_size": 9.9}, "RPBE against r²SCAN+rVV10": {"on_each_member's_sign": {"agree": 2, "disagree": 0}, "on_each_pair's_order": {"agree": 1, "disagree": 0}, "mean_difference": 0.95, "mean_absolute_difference_as_percent_of_the_mean_size": 44.9, "mean_absolute_difference_in_changes_between_members_as_percent_of_their_mean_size": 11.3}}}]}